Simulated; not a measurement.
{"material": "RhSn on Si(110)", "family": "metallic compounds on silicon and germanium", "design": {"semiconductor": "Si", "face": "(110)", "contact": "RhSn"}, "name": "RhSn on Si(110)", "semiconductor": "Si", "semiconductor_face": "(110)", "contact": "RhSn", "contact_structure": "relaxed from COD 1538742", "contact_space_group": "P2_13", "spin": "none, so any magnetic order is left out", "terminating_element": null, "segregated_element": null, "method": "Periodic cells of alternating semiconductor and contact, each with two interfaces and its own orientation of the contact, which takes the strain. The learned potential PET-MAD chose each cell's endings and arrangement. Our DFT code then relaxed all but the semiconductor's middle in r²SCAN (PAW, 480 eV). A barrier joins r²SCAN's Fermi level to the bulk's HSE06 band edges through the electrostatic potential in that middle, with spin–orbit coupling in the valence edge. It and the interface energy are means of the cell's two interfaces. The interface energy is against the bulk semiconductor and the strained contact, whose strain energy is the learned potential's, at the chemical potentials given, which are in the middle of any range that is left free, and against the pure element for any added atoms. That with no reservoir has each cell at the potentials that favour it least, of those that the two crystals allow. A relaxation has settled once its forces are under 0.12 eV/Å and the next step promises under 0.03 eV, or once they are under 0.35 eV/Å and two steps have gained under 0.03 eV.", "check_against_measurements": {"summary": "This method failed its comparison with measurements on such contacts. Against published barriers of 12 compound contacts on Si and Ge, half of them sputtered nitrides and most with one reading, it was 0.30 eV off (root mean square). The difference between two contacts was 0.36 eV off, which is worse than the 0.26 eV of predicting none, and had the right sign in only 7 of 18 pairs that differ by 0.2 eV or more. Three of the nitrides, including the worst miss, had an amorphous layer at the interface, which the calculation lacks, but it fails without them too. SiGe and interface energies are unchecked. So these values are this method's, and aren't known to be a real contact's.", "properties": {}}, "notes": ["every interface is clean and at 0 K; the search lets the outer 3 to 4 Å of each crystal mix, which for a reactive metal can take up most or all of the contact, as that may be only 11 Å thick", "the search is short and can miss the lowest arrangement, and the barriers have no image lowering or band bending", "the k-mesh is shifted to leave out the zone's centre, so states at a band's very edge aren't sampled; a negative barrier means that the Fermi level lies in the band, and its size is rough", "VASP supplied the band edges' small steps from the k-mesh to the true extrema, and the spin–orbit shift"], "caution": "Some of these results are doubtful; see the notes after them.", "electron_barrier_eV": 0.6, "hole_barrier_eV": 0.51, "hse06_band_gap_eV": 1.12, "interface_energy_J_per_m2": 0.18, "interface_energy_with_no_reservoir_J_per_m2": 0.6, "values_are": "means over the cells", "cells_without_a_result": 0, "barrier_standard_error_eV": 0.07, "barrier_standard_error_is": "from the 0.14 eV by which such a contact's cells usually scatter", "chemical_potentials_against_the_elements_eV": {"Si": 0.0, "Rh": -0.52, "Sn": -0.52}, "cells": [{"contact_face": "(110)", "contact_strains_percent": [5.5, 5.5], "area_angstrom2": 41.8, "formula": "Rh20Si56Sn13", "electron_barrier_eV": 0.42, "hole_barrier_eV": 0.7, "interface_energy_J_per_m2": -0.22, "k_mesh": [6, 4, 1], "largest_force_eV_per_angstrom": 0.093, "relaxation_settled": true, "thickest_mixed_layer_angstrom": 2.2, "contact_atoms": 33, "contact_atoms_over_3.6_angstrom_from_the_semiconductors": 14, "structure_from_the_learned_potential": {"lattice_angstrom": [[0.0, 5.44, 0.0], [-7.693, 0.0, 0.0], [-2.33, -2.656, 39.543]], "species": ["Sn", "Sn", "Sn", "Rh", "Rh", "Rh", "Si", "Si", "Si", "Si", "Rh", "Rh", "Rh", "Si", "Si", "Si", "Si", "Si", "Si", "Si", "Si", "Si", "Si", "Si", "Si", "Si", "Si", "Si", "Si", "Si", "Si", "Si", "Si", "Si", "Si", "Si", "Si", "Si", "Si", "Si", "Si", "Si", "Si", "Si", "Si", "Si", "Si", "Si", "Si", "Si", "Si", "Si", "Si", "Si", "Si", "Si", "Si", "Si", "Si", "Si", "Si", "Si", "Rh", "Si", "Rh", "Rh", "Sn", "Si", "Rh", "Si", "Rh", "Sn", "Rh", "Sn", "Sn", "Sn", "Rh", "Rh", "Rh", "Rh", "Sn", "Sn", "Sn", "Sn", "Rh", "Rh", "Rh", "Rh", "Sn"], "cartesian_positions_angstrom": [[-2.116, 0.421, -17.182], [-4.012, 2.932, -16.397], [-7.159, 3.882, -15.927], [-4.967, 0.055, -15.856], [-0.086, 1.204, -15.382], [-2.208, 4.421, -15.061], [-1.604, 2.4, -14.138], [-5.756, 1.416, -14.081], [-3.711, 0.119, -13.656], [-0.682, 5.267, -13.498], [-3.798, 2.565, -13.402], [-6.004, 4.483, -13.252], [-7.539, 1.942, -12.661], [-5.512, 2.665, -11.646], [-3.816, 4.335, -11.616], [-2.002, 2.675, -11.579], [-0.092, 4.142, -11.562], [-5.738, 1.391, -9.649], [-1.935, 1.361, -9.624], [-7.673, 5.455, -9.617], [-3.843, 5.464, -9.57], [-1.91, 2.729, -7.704], [-5.768, 2.728, -7.706], [-7.683, 4.096, -7.692], [-3.841, 4.07, -7.684], [-5.767, 1.364, -5.778], [-1.918, 1.367, -5.777], [-3.843, 0.005, -5.77], [0.003, 0.006, -5.766], [-3.846, 4.08, -3.846], [0.0, 4.08, -3.846], [-1.923, 2.72, -3.846], [-5.77, 2.72, -3.846], [-1.923, 1.36, -1.923], [-5.77, 1.36, -1.923], [0.0, 0.0, -1.923], [-3.846, 0.0, -1.923], [0.0, 4.08, 0.0], [-3.846, 4.08, 0.0], [-5.77, 2.72, 0.0], [-1.923, 2.72, 0.0], [-5.77, 1.36, 1.923], [-1.923, 1.36, 1.923], [-3.846, 0.0, 1.923], [0.0, 0.0, 1.923], [-3.846, 4.08, 3.846], [0.0, 4.08, 3.846], [-1.923, 2.72, 3.846], [-5.77, 2.72, 3.846], [-1.899, 1.336, 5.754], [-5.8, 1.377, 5.784], [0.015, -0.032, 5.819], [-3.87, 0.029, 5.737], [-3.875, 4.019, 7.567], [-1.897, 2.768, 7.613], [-5.799, 2.672, 7.766], [-7.674, 4.115, 7.822], [-1.947, 1.416, 9.501], [-3.65, 5.24, 9.513], [-5.672, 1.182, 9.63], [-0.124, 5.363, 9.902], [-2.682, 3.583, 10.902], [-3.833, 1.521, 11.184], [-0.917, 1.926, 11.903], [-6.486, 0.851, 11.855], [-0.706, 4.252, 12.003], [-5.686, 3.538, 12.085], [-2.575, 0.126, 12.853], [-3.12, 3.168, 13.265], [-4.753, 1.2, 13.386], [-0.767, 1.093, 14.101], [-1.012, 3.879, 14.847], [-3.538, 0.07, 15.009], [-4.477, 3.078, 15.587], [-6.282, 0.318, 15.851], [-1.742, 1.243, 16.666], [-7.022, 2.836, 16.585], [-2.465, 4.033, 17.39], [-4.324, 1.322, 17.638], [-7.349, 0.141, 18.35], [-5.054, 3.995, 18.425], [-0.501, 3.025, 18.961], [-2.412, 0.309, 19.483], [-5.609, 1.244, 20.121], [-3.232, 2.856, 20.053], [-6.426, 4.154, 20.922], [-0.483, 1.33, 21.074], [-3.593, 0.262, 21.88], [-1.253, 3.933, 21.756]]}, "structure_relaxed_in_r2scan": {"lattice_angstrom": [[0.0, 5.44, 0.0], [-7.693, 0.0, 0.0], [-2.458, -2.675, 39.535]], "species": ["Sn", "Sn", "Sn", "Rh", "Rh", "Rh", "Si", "Si", "Si", "Si", "Rh", "Rh", "Rh", "Si", "Si", "Si", "Si", "Si", "Si", "Si", "Si", "Si", "Si", "Si", "Si", "Si", "Si", "Si", "Si", "Si", "Si", "Si", "Si", "Si", "Si", "Si", "Si", "Si", "Si", "Si", "Si", "Si", "Si", "Si", "Si", "Si", "Si", "Si", "Si", "Si", "Si", "Si", "Si", "Si", "Si", "Si", "Si", "Si", "Si", "Si", "Si", "Si", "Rh", "Si", "Rh", "Rh", "Sn", "Si", "Rh", "Si", "Rh", "Sn", "Rh", "Sn", "Sn", "Sn", "Rh", "Rh", "Rh", "Rh", "Sn", "Sn", "Sn", "Sn", "Rh", "Rh", "Rh", "Rh", "Sn"], "cartesian_positions_angstrom": [[-2.015, 0.499, -17.179], [-3.929, 3.032, -16.407], [-7.049, 3.974, -15.891], [-4.878, 0.148, -15.774], [-0.008, 1.334, -15.345], [-2.115, 4.51, -15.05], [-1.57, 2.473, -14.162], [-5.798, 1.258, -13.872], [-3.621, 0.087, -13.597], [-0.505, 5.311, -13.51], [-3.774, 2.449, -13.471], [-5.903, 4.345, -13.285], [-7.583, 2.075, -12.577], [-5.468, 2.631, -11.633], [-3.766, 4.276, -11.599], [-2.055, 2.646, -11.608], [-0.035, 4.21, -11.561], [-5.74, 1.368, -9.647], [-1.956, 1.351, -9.637], [-7.686, 5.461, -9.601], [-3.852, 5.431, -9.566], [-1.905, 2.708, -7.708], [-5.763, 2.718, -7.705], [-7.682, 4.082, -7.693], [-3.833, 4.054, -7.677], [-5.766, 1.354, -5.775], [-1.914, 1.357, -5.773], [-3.838, -0.004, -5.772], [0.006, -0.006, -5.77], [-3.846, 4.08, -3.846], [0.0, 4.08, -3.846], [-1.923, 2.72, -3.846], [-5.77, 2.72, -3.846], [-1.923, 1.36, -1.923], [-5.77, 1.36, -1.923], [0.0, 0.0, -1.923], [-3.846, 0.0, -1.923], [0.0, 4.08, 0.0], [-3.846, 4.08, 0.0], [-5.77, 2.72, 0.0], [-1.923, 2.72, 0.0], [-5.77, 1.36, 1.923], [-1.923, 1.36, 1.923], [-3.846, 0.0, 1.923], [0.0, 0.0, 1.923], [-3.846, 4.08, 3.846], [0.0, 4.08, 3.846], [-1.923, 2.72, 3.846], [-5.77, 2.72, 3.846], [-1.9, 1.334, 5.755], [-5.806, 1.372, 5.785], [0.01, -0.036, 5.82], [-3.872, 0.026, 5.736], [-3.866, 3.982, 7.533], [-1.877, 2.754, 7.628], [-5.807, 2.656, 7.775], [-7.665, 4.128, 7.841], [-1.995, 1.368, 9.479], [-3.74, 5.253, 9.449], [-5.687, 1.187, 9.636], [-0.196, 5.323, 9.949], [-2.818, 3.694, 10.96], [-3.779, 1.511, 11.199], [-1.087, 1.873, 11.821], [-6.542, 0.934, 11.791], [-0.747, 4.179, 12.014], [-5.697, 3.569, 11.99], [-2.583, 0.148, 12.899], [-3.206, 3.235, 13.288], [-4.85, 1.239, 13.411], [-0.803, 1.237, 14.093], [-1.052, 3.994, 14.87], [-3.592, 0.151, 15.018], [-4.506, 3.159, 15.617], [-6.307, 0.403, 15.908], [-1.778, 1.332, 16.665], [-7.052, 2.93, 16.572], [-2.493, 4.166, 17.416], [-4.343, 1.414, 17.671], [-7.373, 0.21, 18.389], [-5.063, 4.086, 18.453], [-0.526, 3.115, 18.954], [-2.418, 0.41, 19.527], [-5.639, 1.337, 20.136], [-3.232, 2.949, 20.077], [-6.46, 4.231, 20.936], [-0.494, 1.475, 21.09], [-3.603, 0.335, 21.927], [-1.284, 4.014, 21.792]]}}, {"contact_face": "(201)", "contact_strains_percent": [5.5, 0.1], "area_angstrom2": 62.8, "formula": "Rh27Si84Sn21", "electron_barrier_eV": 0.66, "hole_barrier_eV": 0.46, "interface_energy_J_per_m2": 0.25, "k_mesh": [6, 2, 1], "largest_force_eV_per_angstrom": 0.068, "relaxation_settled": true, "thickest_mixed_layer_angstrom": 2.5, "contact_atoms": 48, "contact_atoms_over_3.6_angstrom_from_the_semiconductors": 25, "structure_from_the_learned_potential": {"lattice_angstrom": [[0.0, 5.44, 0.0], [-11.539, 0.0, 0.0], [5.288, -0.573, 39.794]], "species": ["Sn", "Rh", "Rh", "Sn", "Sn", "Rh", "Sn", "Si", "Sn", "Rh", "Rh", "Sn", "Rh", "Rh", "Si", "Si", "Si", "Rh", "Si", "Rh", "Si", "Si", "Si", "Si", "Si", "Si", "Si", "Si", "Si", "Si", "Si", "Si", "Si", "Si", "Si", "Si", "Si", "Si", "Si", "Si", "Si", "Si", "Si", "Si", "Si", "Si", "Si", "Si", "Si", "Si", "Si", "Si", "Si", "Si", "Si", "Si", "Si", "Si", "Si", "Si", "Si", "Si", "Si", "Si", "Si", "Si", "Si", "Si", "Si", "Si", "Si", "Si", "Si", "Si", "Si", "Si", "Si", "Si", "Si", "Si", "Si", "Si", "Si", "Si", "Si", "Si", "Si", "Si", "Si", "Si", "Si", "Si", "Si", "Si", "Si", "Rh", "Si", "Si", "Si", "Rh", "Rh", "Rh", "Si", "Rh", "Sn", "Sn", "Sn", "Rh", "Sn", "Rh", "Sn", "Sn", "Rh", "Rh", "Rh", "Sn", "Sn", "Rh", "Rh", "Sn", "Sn", "Rh", "Rh", "Sn", "Sn", "Rh", "Rh", "Sn", "Sn", "Rh", "Rh", "Sn"], "cartesian_positions_angstrom": [[-0.622, 1.093, -15.734], [-6.32, 5.304, -15.722], [-3.3, 1.163, -15.493], [-9.102, 0.059, -15.312], [-7.414, 2.899, -15.211], [-1.459, 3.96, -15.173], [-4.178, 3.567, -14.688], [-11.467, 2.953, -13.675], [-5.195, 0.751, -13.525], [-10.977, 0.34, -13.377], [-7.811, 1.175, -13.219], [-2.16, 0.2, -13.085], [-9.086, 3.786, -13.026], [-4.567, 4.122, -11.983], [-9.719, 1.82, -11.908], [-6.351, 2.535, -11.768], [-7.292, 4.767, -11.766], [-0.703, 2.039, -11.573], [-10.984, 4.159, -11.546], [-3.925, 1.419, -11.181], [-2.546, 3.319, -11.083], [-3.581, 4.999, -9.779], [-5.8, 1.53, -9.699], [-11.441, 0.056, -9.654], [-9.49, 1.335, -9.603], [-1.966, 1.336, -9.575], [-7.559, 5.445, -9.545], [-9.616, 2.767, -7.742], [-0.029, 4.096, -7.73], [-5.745, 2.723, -7.681], [-1.938, 2.703, -7.659], [-7.658, 4.069, -7.673], [-3.851, 4.073, -7.657], [-1.906, 1.351, -5.748], [-9.619, 1.382, -5.803], [-5.768, 1.355, -5.769], [0.01, -0.008, -5.781], [-7.697, 0.008, -5.766], [-3.84, 0.016, -5.76], [0.0, 4.08, -3.846], [-7.693, 4.08, -3.846], [-3.846, 4.08, -3.846], [-9.616, 2.72, -3.846], [-5.77, 2.72, -3.846], [-1.923, 2.72, -3.846], [-9.616, 1.36, -1.923], [-5.77, 1.36, -1.923], [-1.923, 1.36, -1.923], [-7.693, 0.0, -1.923], [-3.846, 0.0, -1.923], [0.0, 0.0, -1.923], [-7.693, 4.08, 0.0], [-3.846, 4.08, 0.0], [0.0, 4.08, 0.0], [-5.77, 2.72, 0.0], [-1.923, 2.72, 0.0], [-9.616, 2.72, 0.0], [-5.77, 1.36, 1.923], [-1.923, 1.36, 1.923], [-9.616, 1.36, 1.923], [-3.846, 0.0, 1.923], [0.0, 0.0, 1.923], [-7.693, 0.0, 1.923], [-3.846, 4.08, 3.846], [0.0, 4.08, 3.846], [-7.693, 4.08, 3.846], [-1.923, 2.72, 3.846], [-9.616, 2.72, 3.846], [-5.77, 2.72, 3.846], [-1.914, 1.36, 5.77], [-9.626, 1.363, 5.785], [-5.78, 1.351, 5.756], [0.0, -0.01, 5.788], [-7.708, -0.002, 5.765], [-3.845, 0.005, 5.762], [-3.853, 4.055, 7.659], [-5.784, 2.718, 7.667], [-7.716, 4.076, 7.684], [-1.917, 2.715, 7.701], [-9.63, 2.712, 7.728], [-11.53, 4.092, 7.743], [-5.782, 1.329, 9.558], [-7.714, 0.023, 9.581], [-1.95, 1.276, 9.574], [-3.875, 5.383, 9.583], [-11.518, 0.024, 9.693], [-9.603, 1.437, 9.726], [-3.873, 3.92, 11.449], [-5.815, 2.631, 11.497], [-1.917, 2.599, 11.474], [-7.582, 4.198, 11.54], [-0.107, 4.052, 11.586], [-9.558, 2.874, 11.677], [-7.085, 0.372, 13.245], [-4.225, 5.197, 13.349], [-5.21, 1.798, 13.588], [-9.209, 1.603, 13.646], [-1.468, 1.743, 13.616], [-0.972, 4.764, 13.69], [-11.113, 0.912, 14.813], [-2.774, 0.382, 15.029], [-5.688, 4.811, 15.151], [-10.752, 4.109, 15.232], [-1.254, 3.14, 15.468], [-6.662, 2.372, 15.658], [-3.789, 3.01, 15.71], [-8.353, 5.142, 15.677], [-9.216, 2.56, 15.862], [-4.581, 0.386, 17.378], [-10.377, 4.721, 17.513], [-11.308, 2.026, 17.56], [-1.581, 4.88, 17.606], [-7.2, 0.723, 17.736], [-5.503, 3.353, 17.966], [-2.552, 2.017, 17.953], [-8.178, 3.244, 18.308], [-9.218, 0.506, 19.682], [-3.285, 4.826, 19.648], [-0.347, 0.591, 19.793], [-6.089, 4.985, 20.022], [-4.272, 2.237, 20.029], [-10.153, 3.312, 20.17], [-7.094, 2.09, 20.414], [-1.243, 3.13, 20.315], [-2.256, 0.463, 21.876], [-7.938, 4.808, 21.906], [-4.904, 0.615, 22.143], [-10.768, 4.949, 22.202], [-8.959, 2.31, 22.333], [-3.2, 3.308, 22.358], [-0.245, 2.1, 22.633], [-5.831, 3.133, 22.673]]}, "structure_relaxed_in_r2scan": {"lattice_angstrom": [[0.0, 5.44, 0.0], [-11.539, 0.0, 0.0], [5.252, -0.561, 39.807]], "species": ["Sn", "Rh", "Rh", "Sn", "Sn", "Rh", "Sn", "Si", "Sn", "Rh", "Rh", "Sn", "Rh", "Rh", "Si", "Si", "Si", "Rh", "Si", "Rh", "Si", "Si", "Si", "Si", "Si", "Si", "Si", "Si", "Si", "Si", "Si", "Si", "Si", "Si", "Si", "Si", "Si", "Si", "Si", "Si", "Si", "Si", "Si", "Si", "Si", "Si", "Si", "Si", "Si", "Si", "Si", "Si", "Si", "Si", "Si", "Si", "Si", "Si", "Si", "Si", "Si", "Si", "Si", "Si", "Si", "Si", "Si", "Si", "Si", "Si", "Si", "Si", "Si", "Si", "Si", "Si", "Si", "Si", "Si", "Si", "Si", "Si", "Si", "Si", "Si", "Si", "Si", "Si", "Si", "Si", "Si", "Si", "Si", "Si", "Si", "Rh", "Si", "Si", "Si", "Rh", "Rh", "Rh", "Si", "Rh", "Sn", "Sn", "Sn", "Rh", "Sn", "Rh", "Sn", "Sn", "Rh", "Rh", "Rh", "Sn", "Sn", "Rh", "Rh", "Sn", "Sn", "Rh", "Rh", "Sn", "Sn", "Rh", "Rh", "Sn", "Sn", "Rh", "Rh", "Sn"], "cartesian_positions_angstrom": [[-0.587, 1.098, -15.741], [-6.246, 5.236, -15.68], [-3.26, 1.189, -15.496], [-9.084, 0.069, -15.321], [-7.392, 2.869, -15.242], [-1.436, 3.958, -15.184], [-4.129, 3.585, -14.69], [-11.521, 2.927, -13.662], [-5.166, 0.788, -13.511], [-10.95, 0.363, -13.38], [-7.799, 1.182, -13.225], [-2.142, 0.202, -13.072], [-9.134, 3.784, -13.053], [-4.611, 4.086, -12.004], [-9.718, 1.841, -11.906], [-6.392, 2.54, -11.738], [-7.358, 4.764, -11.763], [-0.698, 2.055, -11.537], [-11.022, 4.171, -11.549], [-3.918, 1.379, -11.19], [-2.581, 3.332, -11.103], [-3.589, 4.992, -9.764], [-5.796, 1.521, -9.699], [-11.443, 0.052, -9.652], [-9.487, 1.328, -9.602], [-1.981, 1.321, -9.57], [-7.565, 5.435, -9.54], [-9.617, 2.765, -7.747], [-0.034, 4.094, -7.73], [-5.752, 2.702, -7.672], [-1.947, 2.706, -7.669], [-7.656, 4.059, -7.668], [-3.869, 4.072, -7.643], [-1.908, 1.352, -5.75], [-9.619, 1.38, -5.806], [-5.772, 1.344, -5.759], [0.009, -0.009, -5.784], [-7.7, 0.003, -5.768], [-3.841, 0.016, -5.753], [0.0, 4.08, -3.846], [-7.693, 4.08, -3.846], [-3.846, 4.08, -3.846], [-9.616, 2.72, -3.846], [-5.77, 2.72, -3.846], [-1.923, 2.72, -3.846], [-9.616, 1.36, -1.923], [-5.77, 1.36, -1.923], [-1.923, 1.36, -1.923], [-7.693, 0.0, -1.923], [-3.846, 0.0, -1.923], [0.0, 0.0, -1.923], [-7.693, 4.08, 0.0], [-3.846, 4.08, 0.0], [0.0, 4.08, 0.0], [-5.77, 2.72, 0.0], [-1.923, 2.72, 0.0], [-9.616, 2.72, 0.0], [-5.77, 1.36, 1.923], [-1.923, 1.36, 1.923], [-9.616, 1.36, 1.923], [-3.846, 0.0, 1.923], [0.0, 0.0, 1.923], [-7.693, 0.0, 1.923], [-3.846, 4.08, 3.846], [0.0, 4.08, 3.846], [-7.693, 4.08, 3.846], [-1.923, 2.72, 3.846], [-9.616, 2.72, 3.846], [-5.77, 2.72, 3.846], [-1.916, 1.361, 5.772], [-9.628, 1.359, 5.786], [-5.784, 1.35, 5.759], [-0.002, -0.012, 5.785], [-7.708, -0.006, 5.767], [-3.847, 0.006, 5.762], [-3.859, 4.048, 7.653], [-5.79, 2.713, 7.67], [-7.722, 4.073, 7.687], [-1.919, 2.717, 7.7], [-9.631, 2.709, 7.727], [-11.528, 4.091, 7.738], [-5.79, 1.325, 9.566], [-7.718, 0.012, 9.591], [-1.959, 1.267, 9.561], [-3.882, 5.378, 9.569], [-11.518, 0.033, 9.671], [-9.606, 1.44, 9.729], [-3.889, 3.914, 11.428], [-5.819, 2.603, 11.51], [-1.923, 2.612, 11.446], [-7.577, 4.179, 11.554], [-0.129, 4.07, 11.559], [-9.574, 2.87, 11.688], [-7.104, 0.355, 13.264], [-4.226, 5.176, 13.348], [-5.241, 1.759, 13.6], [-9.235, 1.594, 13.666], [-1.5, 1.806, 13.614], [-0.992, 4.786, 13.658], [-11.179, 0.914, 14.789], [-2.751, 0.383, 14.975], [-5.661, 4.785, 15.181], [-10.683, 4.144, 15.177], [-1.188, 3.201, 15.471], [-6.67, 2.386, 15.672], [-3.753, 2.992, 15.71], [-8.294, 5.141, 15.709], [-9.235, 2.532, 15.88], [-4.561, 0.403, 17.38], [-10.369, 4.738, 17.478], [-11.306, 2.034, 17.576], [-1.575, 4.911, 17.616], [-7.177, 0.736, 17.782], [-5.478, 3.368, 17.976], [-2.529, 2.046, 17.957], [-8.161, 3.253, 18.311], [-9.212, 0.507, 19.672], [-3.283, 4.823, 19.655], [-0.332, 0.597, 19.806], [-6.091, 4.978, 20.048], [-4.255, 2.236, 20.029], [-10.137, 3.337, 20.172], [-7.084, 2.109, 20.428], [-1.229, 3.151, 20.317], [-2.253, 0.453, 21.884], [-7.963, 4.829, 21.927], [-4.905, 0.653, 22.149], [-10.762, 4.948, 22.23], [-8.964, 2.302, 22.319], [-3.207, 3.333, 22.368], [-0.257, 2.093, 22.598], [-5.833, 3.147, 22.692]]}}, {"contact_face": "(100)", "contact_strains_percent": [5.5, -0.5], "area_angstrom2": 83.7, "formula": "Rh34Si106Sn28", "electron_barrier_eV": 0.64, "hole_barrier_eV": 0.48, "interface_energy_J_per_m2": 0.33, "rough_electron_barriers_at_the_semiconductors_upper_and_lower_faces_from_the_field_in_its_middle_eV": [0.78, 0.5], "k_mesh": [4, 4, 1], "largest_force_eV_per_angstrom": 0.078, "relaxation_settled": true, "thickest_mixed_layer_angstrom": 2.1, "contact_atoms": 62, "contact_atoms_over_3.6_angstrom_from_the_semiconductors": 32, "structure_from_the_learned_potential": {"lattice_angstrom": [[-7.693, 0.0, 0.0], [-3.846, -10.879, 0.0], [-4.579, -4.926, 38.265]], "species": ["Sn", "Sn", "Sn", "Rh", "Rh", "Rh", "Rh", "Rh", "Rh", "Sn", "Sn", "Sn", "Si", "Si", "Rh", "Sn", "Si", "Si", "Rh", "Rh", "Si", "Si", "Rh", "Si", "Si", "Si", "Si", "Si", "Si", "Si", "Si", "Si", "Si", "Si", "Si", "Si", "Si", "Si", "Si", "Si", "Si", "Si", "Si", "Si", "Si", "Si", "Si", "Si", "Si", "Si", "Si", "Si", "Si", "Si", "Si", "Si", "Si", "Si", "Si", "Si", "Si", "Si", "Si", "Si", "Si", "Si", "Si", "Si", "Si", "Si", "Si", "Si", "Si", "Si", "Si", "Si", "Si", "Si", "Si", "Si", "Si", "Si", "Si", "Si", "Si", "Si", "Si", "Si", "Si", "Si", "Si", "Si", "Si", "Si", "Si", "Si", "Si", "Si", "Si", "Si", "Si", "Si", "Si", "Si", "Si", "Si", "Si", "Si", "Si", "Si", "Si", "Si", "Si", "Si", "Si", "Si", "Si", "Si", "Si", "Rh", "Si", "Si", "Rh", "Rh", "Si", "Rh", "Rh", "Si", "Rh", "Rh", "Sn", "Sn", "Sn", "Sn", "Sn", "Sn", "Rh", "Rh", "Rh", "Rh", "Rh", "Sn", "Sn", "Sn", "Sn", "Sn", "Sn", "Rh", "Rh", "Rh", "Rh", "Rh", "Rh", "Sn", "Sn", "Sn", "Sn", "Sn", "Sn", "Rh", "Rh", "Rh", "Rh", "Rh", "Rh", "Sn", "Sn", "Sn"], "cartesian_positions_angstrom": [[-6.278, -5.452, -15.469], [-10.149, -9.138, -15.401], [-2.509, -1.895, -15.371], [-3.57, -6.601, -15.399], [-7.414, -3.044, -15.33], [-7.406, -10.276, -15.272], [-6.484, -0.471, -13.868], [-6.158, -7.557, -13.857], [-2.806, -4.079, -13.689], [-5.274, -2.879, -13.708], [-8.798, -7.011, -13.636], [-5.147, -10.317, -13.66], [-4.219, -6.085, -13.228], [-8.302, -3.499, -13.277], [-3.444, -8.253, -12.98], [-8.148, -10.708, -12.717], [-7.636, -1.259, -11.869], [-6.408, -6.155, -11.843], [-8.567, -5.27, -11.669], [-4.728, -4.379, -11.616], [-2.697, -2.86, -11.576], [-5.292, -8.197, -11.54], [-2.227, -0.567, -11.348], [-6.898, -3.453, -11.297], [-10.162, -7.384, -11.041], [-3.631, -5.661, -9.754], [-9.654, -9.344, -9.698], [0.031, -0.021, -9.744], [-7.706, -10.736, -9.701], [-5.712, -9.484, -9.628], [-1.922, -4.086, -9.595], [-7.662, -5.452, -9.466], [-5.678, -4.215, -9.406], [-3.824, -1.26, -7.759], [-7.644, -1.345, -7.775], [-3.866, -6.794, -7.673], [-9.68, -8.216, -7.635], [-5.765, -8.163, -7.669], [-1.909, -2.648, -7.735], [-5.695, -2.669, -7.665], [-7.744, -6.9, -7.648], [-9.622, -9.554, -5.732], [-5.753, -9.536, -5.764], [-5.763, -4.065, -5.768], [-1.918, -4.043, -5.806], [-7.696, -5.436, -5.785], [-3.841, -5.416, -5.769], [-3.835, 0.003, -5.768], [0.005, -0.03, -5.793], [-7.693, -6.8, -3.846], [-3.846, -6.8, -3.846], [-3.846, -1.36, -3.846], [-7.693, -1.36, -3.846], [-5.77, -2.72, -3.846], [-1.923, -2.72, -3.846], [-5.77, -8.159, -3.846], [-9.616, -8.159, -3.846], [-5.77, -4.08, -1.923], [-1.923, -4.08, -1.923], [-5.77, -9.519, -1.923], [-9.616, -9.519, -1.923], [-3.846, 0.0, -1.923], [0.0, 0.0, -1.923], [-3.846, -5.44, -1.923], [-7.693, -5.44, -1.923], [-3.846, -1.36, 0.0], [-7.693, -1.36, 0.0], [-3.846, -6.8, 0.0], [-7.693, -6.8, 0.0], [-5.77, -8.159, 0.0], [-9.616, -8.159, 0.0], [-1.923, -2.72, 0.0], [-5.77, -2.72, 0.0], [-5.77, -9.519, 1.923], [-9.616, -9.519, 1.923], [-1.923, -4.08, 1.923], [-5.77, -4.08, 1.923], [-3.846, -5.44, 1.923], [-7.693, -5.44, 1.923], [0.0, 0.0, 1.923], [-3.846, 0.0, 1.923], [-3.846, -6.8, 3.846], [-7.693, -6.8, 3.846], [-7.693, -1.36, 3.846], [-3.846, -1.36, 3.846], [-1.923, -2.72, 3.846], [-5.77, -2.72, 3.846], [-9.616, -8.159, 3.846], [-5.77, -8.159, 3.846], [-1.924, -4.073, 5.778], [-5.757, -4.058, 5.802], [-9.632, -9.541, 5.748], [-5.779, -9.526, 5.786], [-0.017, -0.006, 5.756], [-3.856, -0.016, 5.811], [-7.685, -5.421, 5.736], [-3.844, -5.442, 5.781], [-7.707, -6.86, 7.574], [-7.709, -1.351, 7.68], [-1.936, -2.712, 7.709], [-9.62, -8.2, 7.668], [-5.786, -2.683, 7.747], [-3.858, -6.81, 7.71], [-5.767, -8.158, 7.715], [-3.835, -1.354, 7.784], [-7.779, -5.484, 9.407], [-11.48, -10.844, 9.563], [-1.984, -4.12, 9.584], [-9.479, -9.603, 9.558], [-3.973, -5.372, 9.582], [-5.955, -4.049, 9.657], [-5.7, -9.49, 9.674], [-3.664, -0.096, 9.804], [-7.794, -6.521, 11.474], [-9.423, -8.294, 11.494], [-7.952, -1.138, 11.563], [-6.739, -3.22, 11.792], [-4.11, -6.181, 11.754], [-1.785, -3.382, 11.823], [-2.718, -1.0, 12.022], [-5.536, -8.801, 11.979], [-8.266, -10.162, 12.404], [-5.701, -1.236, 12.797], [-6.021, -6.76, 12.99], [-3.948, -2.742, 12.993], [-3.481, -8.027, 13.051], [-8.031, -4.774, 13.108], [-11.006, -10.312, 13.219], [-3.25, -4.851, 13.437], [-6.801, -9.346, 14.013], [-8.693, -7.291, 14.263], [-5.81, -4.506, 14.466], [-1.835, -0.833, 14.468], [-5.092, -0.01, 15.189], [-4.765, -7.348, 15.303], [-9.105, -3.804, 15.309], [-4.239, -2.573, 15.38], [-3.971, -9.874, 15.421], [-8.824, -8.637, 16.706], [-5.072, -5.169, 16.948], [-1.235, -1.574, 16.881], [-6.32, -9.739, 16.861], [-2.415, -6.147, 16.968], [-6.412, -2.572, 16.932], [-7.085, -6.762, 17.698], [-3.256, -3.152, 17.831], [-10.807, -10.434, 17.823], [-4.266, -0.655, 17.864], [-4.21, -7.953, 17.896], [-8.186, -4.32, 17.922], [-7.07, -8.981, 19.337], [-3.219, -5.352, 19.395], [-7.062, -1.737, 19.397], [-1.96, -0.689, 19.435], [-9.631, -7.97, 19.422], [-5.84, -4.353, 19.461], [-5.086, -0.062, 20.315], [-5.175, -7.315, 20.282], [-8.979, -3.665, 20.359], [-4.032, -9.774, 20.384], [-7.867, -6.15, 20.404], [-4.019, -2.557, 20.43], [-8.912, -8.716, 21.898], [-5.167, -5.186, 21.923], [-1.233, -1.462, 21.941], [-6.326, -9.788, 22.022], [-2.506, -6.132, 21.917], [-6.336, -2.564, 21.945]]}, "structure_relaxed_in_r2scan": {"lattice_angstrom": [[-7.693, 0.0, 0.0], [-3.846, -10.879, 0.0], [-4.422, -4.678, 38.297]], "species": ["Sn", "Sn", "Sn", "Rh", "Rh", "Rh", "Rh", "Rh", "Rh", "Sn", "Sn", "Sn", "Si", "Si", "Rh", "Sn", "Si", "Si", "Rh", "Rh", "Si", "Si", "Rh", "Si", "Si", "Si", "Si", "Si", "Si", "Si", "Si", "Si", "Si", "Si", "Si", "Si", "Si", "Si", "Si", "Si", "Si", "Si", "Si", "Si", "Si", "Si", "Si", "Si", "Si", "Si", "Si", "Si", "Si", "Si", "Si", "Si", "Si", "Si", "Si", "Si", "Si", "Si", "Si", "Si", "Si", "Si", "Si", "Si", "Si", "Si", "Si", "Si", "Si", "Si", "Si", "Si", "Si", "Si", "Si", "Si", "Si", "Si", "Si", "Si", "Si", "Si", "Si", "Si", "Si", "Si", "Si", "Si", "Si", "Si", "Si", "Si", "Si", "Si", "Si", "Si", "Si", "Si", "Si", "Si", "Si", "Si", "Si", "Si", "Si", "Si", "Si", "Si", "Si", "Si", "Si", "Si", "Si", "Si", "Si", "Rh", "Si", "Si", "Rh", "Rh", "Si", "Rh", "Rh", "Si", "Rh", "Rh", "Sn", "Sn", "Sn", "Sn", "Sn", "Sn", "Rh", "Rh", "Rh", "Rh", "Rh", "Sn", "Sn", "Sn", "Sn", "Sn", "Sn", "Rh", "Rh", "Rh", "Rh", "Rh", "Rh", "Sn", "Sn", "Sn", "Sn", "Sn", "Sn", "Rh", "Rh", "Rh", "Rh", "Rh", "Rh", "Sn", "Sn", "Sn"], "cartesian_positions_angstrom": [[-6.396, -5.671, -15.538], [-10.286, -9.267, -15.429], [-2.578, -2.051, -15.413], [-3.737, -6.753, -15.448], [-7.56, -3.281, -15.459], [-7.476, -10.464, -15.266], [-6.519, -0.534, -13.82], [-6.294, -7.762, -13.821], [-2.828, -4.231, -13.759], [-5.387, -2.984, -13.799], [-8.876, -7.207, -13.616], [-5.208, -10.45, -13.679], [-4.359, -6.202, -13.288], [-8.283, -3.926, -13.432], [-3.539, -8.349, -13.0], [-8.207, -10.746, -12.7], [-7.644, -1.22, -11.758], [-6.508, -6.271, -11.837], [-8.698, -5.426, -11.647], [-4.797, -4.474, -11.691], [-2.807, -2.987, -11.678], [-5.318, -8.213, -11.48], [-2.329, -0.75, -11.38], [-6.986, -3.505, -11.462], [-10.255, -7.48, -11.044], [-3.654, -5.694, -9.786], [-9.635, -9.337, -9.638], [0.102, -0.021, -9.701], [-7.705, -10.75, -9.714], [-5.69, -9.549, -9.607], [-1.954, -4.099, -9.617], [-7.706, -5.469, -9.46], [-5.738, -4.231, -9.506], [-3.836, -1.287, -7.777], [-7.629, -1.369, -7.767], [-3.888, -6.787, -7.682], [-9.683, -8.199, -7.601], [-5.77, -8.186, -7.674], [-1.906, -2.667, -7.752], [-5.694, -2.722, -7.712], [-7.744, -6.902, -7.632], [-9.628, -9.56, -5.72], [-5.757, -9.544, -5.759], [-5.757, -4.068, -5.771], [-1.919, -4.047, -5.807], [-7.688, -5.431, -5.783], [-3.843, -5.421, -5.774], [-3.842, -0.008, -5.786], [0.004, -0.043, -5.794], [-7.693, -6.8, -3.846], [-3.846, -6.8, -3.846], [-3.846, -1.36, -3.846], [-7.693, -1.36, -3.846], [-5.77, -2.72, -3.846], [-1.923, -2.72, -3.846], [-5.77, -8.159, -3.846], [-9.616, -8.159, -3.846], [-5.77, -4.08, -1.923], [-1.923, -4.08, -1.923], [-5.77, -9.519, -1.923], [-9.616, -9.519, -1.923], [-3.846, 0.0, -1.923], [0.0, 0.0, -1.923], [-3.846, -5.44, -1.923], [-7.693, -5.44, -1.923], [-3.846, -1.36, 0.0], [-7.693, -1.36, 0.0], [-3.846, -6.8, 0.0], [-7.693, -6.8, 0.0], [-5.77, -8.159, 0.0], [-9.616, -8.159, 0.0], [-1.923, -2.72, 0.0], [-5.77, -2.72, 0.0], [-5.77, -9.519, 1.923], [-9.616, -9.519, 1.923], [-1.923, -4.08, 1.923], [-5.77, -4.08, 1.923], [-3.846, -5.44, 1.923], [-7.693, -5.44, 1.923], [0.0, 0.0, 1.923], [-3.846, 0.0, 1.923], [-3.846, -6.8, 3.846], [-7.693, -6.8, 3.846], [-7.693, -1.36, 3.846], [-3.846, -1.36, 3.846], [-1.923, -2.72, 3.846], [-5.77, -2.72, 3.846], [-9.616, -8.159, 3.846], [-5.77, -8.159, 3.846], [-1.921, -4.074, 5.775], [-5.76, -4.053, 5.81], [-9.632, -9.539, 5.748], [-5.779, -9.527, 5.787], [-0.016, -0.005, 5.756], [-3.857, -0.017, 5.811], [-7.682, -5.419, 5.736], [-3.844, -5.434, 5.77], [-7.701, -6.857, 7.574], [-7.71, -1.345, 7.682], [-1.932, -2.707, 7.698], [-9.614, -8.198, 7.661], [-5.791, -2.691, 7.766], [-3.851, -6.816, 7.68], [-5.762, -8.156, 7.712], [-3.84, -1.358, 7.783], [-7.77, -5.513, 9.435], [-11.493, -10.829, 9.559], [-1.96, -4.118, 9.569], [-9.496, -9.593, 9.55], [-3.942, -5.372, 9.537], [-5.943, -4.072, 9.679], [-5.719, -9.469, 9.683], [-3.679, -0.083, 9.797], [-7.813, -6.552, 11.512], [-9.372, -8.388, 11.536], [-7.92, -1.13, 11.571], [-6.738, -3.213, 11.803], [-3.986, -6.229, 11.681], [-1.774, -3.428, 11.823], [-2.676, -1.094, 11.957], [-5.595, -8.716, 11.98], [-8.145, -10.211, 12.44], [-5.672, -1.292, 12.868], [-5.912, -6.612, 12.911], [-3.874, -2.78, 13.039], [-3.488, -8.049, 13.04], [-8.049, -4.802, 13.12], [-10.985, -10.342, 13.208], [-3.272, -4.953, 13.446], [-6.767, -9.212, 14.098], [-8.774, -7.316, 14.309], [-5.828, -4.384, 14.48], [-1.904, -0.772, 14.444], [-5.095, 0.083, 15.204], [-4.762, -7.276, 15.278], [-9.062, -3.74, 15.293], [-4.21, -2.453, 15.398], [-4.013, -9.83, 15.395], [-8.799, -8.576, 16.761], [-5.03, -5.112, 16.933], [-1.257, -1.498, 16.862], [-6.298, -9.677, 16.895], [-2.386, -6.049, 16.969], [-6.415, -2.469, 16.944], [-7.048, -6.691, 17.719], [-3.245, -3.078, 17.83], [-10.812, -10.366, 17.804], [-4.252, -0.574, 17.879], [-4.132, -7.88, 17.902], [-8.141, -4.266, 17.948], [-7.057, -8.92, 19.358], [-3.212, -5.251, 19.412], [-7.066, -1.671, 19.421], [-1.945, -0.65, 19.435], [-9.597, -7.872, 19.442], [-5.814, -4.275, 19.476], [-5.09, 0.03, 20.293], [-5.135, -7.25, 20.264], [-8.939, -3.602, 20.377], [-4.027, -9.727, 20.362], [-7.844, -6.077, 20.437], [-4.013, -2.46, 20.444], [-8.89, -8.615, 21.919], [-5.074, -5.108, 21.936], [-1.192, -1.393, 21.969], [-6.318, -9.74, 21.971], [-2.478, -6.032, 21.953], [-6.307, -2.483, 21.965]]}}, {"contact_face": "(210)", "contact_strains_percent": [5.5, 0.1], "area_angstrom2": 62.8, "formula": "Rh27Si84Sn23", "electron_barrier_eV": 0.7, "hole_barrier_eV": 0.42, "interface_energy_J_per_m2": 0.36, "rough_electron_barriers_at_the_semiconductors_upper_and_lower_faces_from_the_field_in_its_middle_eV": [0.6, 0.79], "k_mesh": [6, 2, 1], "largest_force_eV_per_angstrom": 0.029, "relaxation_settled": true, "thickest_mixed_layer_angstrom": 1.4, "contact_atoms": 50, "contact_atoms_over_3.6_angstrom_from_the_semiconductors": 29, "structure_from_the_learned_potential": {"lattice_angstrom": [[0.0, 5.44, 0.0], [-11.539, 0.0, 0.0], [-1.922, 2.359, 40.541]], "species": ["Rh", "Rh", "Sn", "Sn", "Sn", "Sn", "Rh", "Rh", "Rh", "Rh", "Si", "Si", "Sn", "Si", "Rh", "Si", "Si", "Si", "Si", "Si", "Si", "Si", "Si", "Si", "Si", "Si", "Si", "Si", "Si", "Si", "Si", "Si", "Si", "Si", "Si", "Si", "Si", "Si", "Si", "Si", "Si", "Si", "Si", "Si", "Si", "Si", "Si", "Si", "Si", "Si", "Si", "Si", "Si", "Si", "Si", "Si", "Si", "Si", "Si", "Si", "Si", "Si", "Si", "Si", "Si", "Si", "Si", "Si", "Si", "Si", "Si", "Si", "Si", "Si", "Si", "Si", "Si", "Si", "Si", "Si", "Si", "Si", "Si", "Si", "Si", "Si", "Si", "Si", "Si", "Si", "Si", "Rh", "Si", "Si", "Si", "Rh", "Si", "Si", "Sn", "Sn", "Rh", "Rh", "Rh", "Rh", "Sn", "Sn", "Sn", "Sn", "Rh", "Rh", "Rh", "Rh", "Sn", "Sn", "Sn", "Sn", "Rh", "Rh", "Rh", "Rh", "Sn", "Sn", "Sn", "Sn", "Rh", "Rh", "Rh", "Rh", "Sn", "Sn", "Sn", "Sn", "Rh", "Rh"], "cartesian_positions_angstrom": [[-8.735, 0.074, -15.522], [-5.907, 3.901, -15.358], [-2.126, 0.394, -15.231], [-10.788, 3.842, -14.764], [-6.458, 1.123, -14.472], [-3.542, 2.952, -14.273], [-8.36, 2.803, -13.745], [-10.529, 0.753, -13.217], [-4.338, 0.115, -13.335], [-1.454, 4.342, -13.219], [-6.092, 3.804, -12.996], [-0.546, 2.247, -12.443], [-8.409, 4.954, -12.172], [-5.1, 1.94, -11.825], [-2.726, 2.166, -11.833], [-9.756, 2.496, -11.712], [-11.241, 4.558, -11.624], [-3.328, 4.388, -11.577], [-7.767, 0.079, -9.631], [-5.734, 1.246, -9.674], [-1.955, 1.446, -9.696], [-9.632, 1.49, -9.558], [-11.548, 0.103, -9.529], [-3.766, 5.386, -9.497], [-5.766, 2.696, -7.774], [-7.68, 4.093, -7.744], [-1.898, 2.714, -7.703], [-11.551, 4.122, -7.664], [-9.622, 2.798, -7.647], [-3.829, 4.019, -7.635], [-1.92, 1.361, -5.773], [-9.606, 1.368, -5.773], [-5.773, 1.371, -5.798], [0.002, 0.019, -5.746], [-7.682, -0.001, -5.788], [-3.852, -0.001, -5.765], [0.0, 4.08, -3.846], [-7.693, 4.08, -3.846], [-3.846, 4.08, -3.846], [-9.616, 2.72, -3.846], [-5.77, 2.72, -3.846], [-1.923, 2.72, -3.846], [-9.616, 1.36, -1.923], [-5.77, 1.36, -1.923], [-1.923, 1.36, -1.923], [-7.693, 0.0, -1.923], [-3.846, 0.0, -1.923], [0.0, 0.0, -1.923], [-7.693, 4.08, 0.0], [-3.846, 4.08, 0.0], [0.0, 4.08, 0.0], [-5.77, 2.72, 0.0], [-1.923, 2.72, 0.0], [-9.616, 2.72, 0.0], [-5.77, 1.36, 1.923], [-1.923, 1.36, 1.923], [-9.616, 1.36, 1.923], [-3.846, 0.0, 1.923], [0.0, 0.0, 1.923], [-7.693, 0.0, 1.923], [-3.846, 4.08, 3.846], [0.0, 4.08, 3.846], [-7.693, 4.08, 3.846], [-1.923, 2.72, 3.846], [-9.616, 2.72, 3.846], [-5.77, 2.72, 3.846], [-1.926, 1.358, 5.775], [-9.629, 1.358, 5.781], [-5.763, 1.357, 5.766], [-0.006, -0.008, 5.77], [-7.698, 0.008, 5.754], [-3.846, -0.01, 5.796], [-7.716, 4.052, 7.636], [-5.773, 2.724, 7.685], [-1.935, 2.723, 7.697], [-0.008, 4.086, 7.702], [-9.629, 2.701, 7.726], [-3.844, 4.078, 7.745], [-5.752, 1.28, 9.539], [-7.692, 5.374, 9.556], [-0.018, 0.082, 9.573], [-1.96, 1.401, 9.642], [-9.604, 1.366, 9.692], [-3.833, 5.416, 9.708], [-7.742, 3.898, 11.412], [-0.055, 4.185, 11.468], [-2.0, 2.836, 11.51], [-6.151, 2.174, 11.617], [-9.787, 2.724, 11.655], [-3.779, 4.341, 11.853], [-7.031, 0.327, 12.71], [-5.71, 3.827, 13.192], [-0.034, 5.344, 13.532], [-2.492, 5.29, 13.622], [-1.45, 2.012, 13.639], [-10.582, 2.16, 13.848], [-8.839, 0.762, 13.986], [-3.958, 2.944, 14.48], [-8.129, 3.36, 14.758], [-5.368, 0.177, 15.132], [-1.65, 3.802, 15.223], [-10.203, 4.998, 15.42], [-2.951, 1.159, 15.507], [-5.836, 2.683, 15.982], [-10.918, 2.58, 16.427], [-8.053, 0.83, 16.733], [-3.562, 3.666, 17.154], [-0.832, 5.426, 17.223], [-8.504, 3.618, 17.568], [-5.702, 5.256, 17.742], [-1.482, 2.429, 18.178], [-10.125, 0.924, 18.387], [-6.233, 2.658, 18.63], [-3.503, 0.858, 18.894], [-10.532, 3.545, 19.331], [-7.809, 5.316, 19.636], [-3.911, 3.734, 19.862], [-1.077, 5.18, 19.892], [-8.357, 2.461, 20.487], [-5.542, 0.972, 20.6], [-1.638, 2.67, 20.866], [-10.47, 0.819, 21.128], [-5.95, 3.555, 21.583], [-3.141, 5.382, 21.842], [-10.864, 3.688, 22.107], [-8.058, 5.198, 22.254], [-3.751, 2.482, 22.71], [-0.918, 1.011, 22.885], [-8.623, 2.594, 23.122], [-5.845, 0.852, 23.344], [-1.305, 3.514, 23.93], [-10.153, 5.344, 24.116], [-6.337, 3.682, 24.289], [-3.339, 5.243, 24.461]]}, "structure_relaxed_in_r2scan": {"lattice_angstrom": [[0.0, 5.44, 0.0], [-11.539, 0.0, 0.0], [-1.926, 2.411, 40.525]], "species": ["Rh", "Rh", "Sn", "Sn", "Sn", "Sn", "Rh", "Rh", "Rh", "Rh", "Si", "Si", "Sn", "Si", "Rh", "Si", "Si", "Si", "Si", "Si", "Si", "Si", "Si", "Si", "Si", "Si", "Si", "Si", "Si", "Si", "Si", "Si", "Si", "Si", "Si", "Si", "Si", "Si", "Si", "Si", "Si", "Si", "Si", "Si", "Si", "Si", "Si", "Si", "Si", "Si", "Si", "Si", "Si", "Si", "Si", "Si", "Si", "Si", "Si", "Si", "Si", "Si", "Si", "Si", "Si", "Si", "Si", "Si", "Si", "Si", "Si", "Si", "Si", "Si", "Si", "Si", "Si", "Si", "Si", "Si", "Si", "Si", "Si", "Si", "Si", "Si", "Si", "Si", "Si", "Si", "Si", "Rh", "Si", "Si", "Si", "Rh", "Si", "Si", "Sn", "Sn", "Rh", "Rh", "Rh", "Rh", "Sn", "Sn", "Sn", "Sn", "Rh", "Rh", "Rh", "Rh", "Sn", "Sn", "Sn", "Sn", "Rh", "Rh", "Rh", "Rh", "Sn", "Sn", "Sn", "Sn", "Rh", "Rh", "Rh", "Rh", "Sn", "Sn", "Sn", "Sn", "Rh", "Rh"], "cartesian_positions_angstrom": [[-8.688, 0.008, -15.5], [-5.918, 3.885, -15.337], [-2.137, 0.372, -15.231], [-10.77, 3.797, -14.726], [-6.449, 1.078, -14.44], [-3.524, 2.956, -14.29], [-8.288, 2.851, -13.682], [-10.535, 0.788, -13.239], [-4.332, 0.081, -13.291], [-1.457, 4.401, -13.176], [-6.046, 3.773, -12.948], [-0.509, 2.308, -12.448], [-8.41, 4.984, -12.14], [-5.056, 1.935, -11.783], [-2.695, 2.156, -11.895], [-9.736, 2.514, -11.707], [-11.209, 4.579, -11.627], [-3.327, 4.357, -11.522], [-7.758, 0.097, -9.614], [-5.722, 1.244, -9.649], [-1.992, 1.45, -9.714], [-9.636, 1.492, -9.552], [-11.566, 0.121, -9.53], [-3.761, 5.375, -9.452], [-5.774, 2.688, -7.754], [-7.69, 4.08, -7.746], [-1.904, 2.702, -7.716], [-11.57, 4.131, -7.671], [-9.639, 2.805, -7.644], [-3.838, 4.003, -7.608], [-1.925, 1.362, -5.777], [-9.615, 1.365, -5.774], [-5.782, 1.364, -5.791], [-0.008, 0.018, -5.746], [-7.687, -0.002, -5.794], [-3.857, 0.001, -5.756], [0.0, 4.08, -3.846], [-7.693, 4.08, -3.846], [-3.846, 4.08, -3.846], [-9.616, 2.72, -3.846], [-5.77, 2.72, -3.846], [-1.923, 2.72, -3.846], [-9.616, 1.36, -1.923], [-5.77, 1.36, -1.923], [-1.923, 1.36, -1.923], [-7.693, 0.0, -1.923], [-3.846, 0.0, -1.923], [0.0, 0.0, -1.923], [-7.693, 4.08, 0.0], [-3.846, 4.08, 0.0], [0.0, 4.08, 0.0], [-5.77, 2.72, 0.0], [-1.923, 2.72, 0.0], [-9.616, 2.72, 0.0], [-5.77, 1.36, 1.923], [-1.923, 1.36, 1.923], [-9.616, 1.36, 1.923], [-3.846, 0.0, 1.923], [0.0, 0.0, 1.923], [-7.693, 0.0, 1.923], [-3.846, 4.08, 3.846], [0.0, 4.08, 3.846], [-7.693, 4.08, 3.846], [-1.923, 2.72, 3.846], [-9.616, 2.72, 3.846], [-5.77, 2.72, 3.846], [-1.922, 1.356, 5.77], [-9.627, 1.364, 5.785], [-5.766, 1.358, 5.76], [0.0, -0.01, 5.769], [-7.699, 0.011, 5.758], [-3.847, -0.004, 5.79], [-7.714, 4.061, 7.65], [-5.77, 2.731, 7.668], [-1.93, 2.723, 7.686], [-0.003, 4.088, 7.704], [-9.622, 2.707, 7.733], [-3.837, 4.075, 7.728], [-5.737, 1.274, 9.503], [-7.699, 5.38, 9.585], [-0.012, 0.09, 9.568], [-1.956, 1.398, 9.621], [-9.602, 1.385, 9.706], [-3.824, 5.402, 9.69], [-7.73, 3.889, 11.453], [-0.049, 4.188, 11.453], [-1.979, 2.818, 11.494], [-6.119, 2.176, 11.572], [-9.799, 2.718, 11.685], [-3.768, 4.314, 11.822], [-6.925, 0.324, 12.722], [-5.692, 3.799, 13.151], [-0.065, 5.295, 13.546], [-2.541, 5.273, 13.608], [-1.44, 1.966, 13.616], [-10.573, 2.073, 13.869], [-8.824, 0.707, 13.909], [-3.975, 2.906, 14.514], [-8.164, 3.319, 14.737], [-5.38, 0.164, 15.142], [-1.663, 3.777, 15.178], [-10.175, 4.998, 15.415], [-2.975, 1.112, 15.506], [-5.896, 2.672, 15.982], [-10.928, 2.589, 16.421], [-8.089, 0.844, 16.753], [-3.564, 3.661, 17.143], [-0.846, 5.406, 17.231], [-8.513, 3.667, 17.594], [-5.689, 5.276, 17.747], [-1.473, 2.431, 18.184], [-10.167, 0.937, 18.412], [-6.241, 2.679, 18.625], [-3.508, 0.874, 18.908], [-10.543, 3.566, 19.329], [-7.811, 5.347, 19.652], [-3.904, 3.745, 19.863], [-1.096, 5.207, 19.93], [-8.366, 2.476, 20.48], [-5.545, 1.003, 20.612], [-1.635, 2.667, 20.865], [-10.48, 0.834, 21.148], [-5.942, 3.586, 21.577], [-3.14, 5.39, 21.859], [-10.855, 3.692, 22.094], [-8.058, 5.22, 22.273], [-3.742, 2.506, 22.69], [-0.909, 1.014, 22.922], [-8.622, 2.606, 23.106], [-5.856, 0.888, 23.345], [-1.28, 3.524, 23.943], [-10.146, 5.324, 24.133], [-6.344, 3.716, 24.271], [-3.326, 5.26, 24.464]]}}], "notes_on_the_results": {"notes": ["in 3 of its 4 cells the two crystals have mixed, so the interface isn't abrupt: the barrier there is that of the mixed layer found, and not of the contact's own crystal and face, and the interface energy includes the heat of that reaction, as far as this thin cell and short search let it go", "the search could add or remove atoms at the chemical potentials given, as if from a reservoir, and the interface energy includes what that gained; had the two crystals been their only source, with pure elements left over, the same cells would give 0.60 J/m², or less if those elements reacted in turn"]}, "run_times": ["structure search with the learned potential PET-MAD, 6 runs (89 to 191 atoms): 397 to 1,244 s each on 16 vCPUs (AMD EPYC, Intel Xeon).", "r²SCAN relaxation in our DFT code, 4 runs (89 to 168 atoms): 118 to 683 s each on 16 vCPUs (AMD EPYC, Intel Xeon).", "r²SCAN single point in our DFT code (89 atoms): 201 s on 16 vCPUs (AMD EPYC).", "r²SCAN single point in our DFT code, 3 runs (132 to 168 atoms): 83 to 214 s each on 16 vCPUs (AMD EPYC)."]}